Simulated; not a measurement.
{"formula": "Zn4(P2S6)3", "space_group": "C2/m", "property": "point defect", "of": {"defect": "Br on S's site", "site": ["S", "8j", 0.0842, 0.3498, 0.3419]}, "method": {"name": "r²SCAN+rVV10 supercell at one k-point, searched from several starting structures in PBEsol, corrected for its size, and set against HSE06's band edges", "program": "VASP 6.6.1, with our DFT code for the band edges and the permittivity, and pydefect 0.10.1 for the correction", "known_error": "Twenty donors' levels were 0.15 eV from measured ones on average, but the seven deeper than 0.1 eV were 0.4 off and the worst 1.4; formation energies were 0.5 eV off for Schottky and Frenkel pairs, nearly all in halides, and a like calculation of neutral oxygen vacancies was 0.8 eV off."}, "notes": ["Br₂ is taken as no richer than at 1000 K and 1 bar, and all else is at 0 K.", "The remaining notes are on the crystal's structure and ground state.", "The gap in r²SCAN+rVV10 is typically 20 to 30% too narrow, by our tests."], "caution": "Some of these results are doubtful; see the notes after them.", "values": {"host_band_gap_eV": 2.77, "stable_charges": [1, 0, -1], "transition_levels": [{"charges": "+1/0", "above_valence_band_eV": 1.45, "below_conduction_band_eV": 1.31}, {"charges": "0/-1", "above_valence_band_eV": 1.73, "below_conduction_band_eV": 1.04}], "formation_energy_with_fermi_level_at_valence_band_top_eV": {"+1": 0.21, "0": 1.67, "-1": 3.4}, "formation_energy_with_fermi_level_in_mid_gap_eV": 1.6, "growth_for_these_energies": {"favours_the_defect": "most", "chemical_potentials_from_elements_at_0_K_eV": {"Br": -1.08, "S": -0.28}, "in_equilibrium_with": ["Br₂ gas at 1000 K and 1 bar", "solid P₄S₇ from the Materials Project", "solid Zn₂P₂S₆ from the Materials Project"]}, "unpaired_electrons": {"+1": 0, "0": 1, "-1": 0}, "capture_of_a_carrier": {"charge_before": 0, "captures": "hole", "zero_phonon_line_eV": 1.45, "relaxation_energy_eV": 0.88, "mean_phonon_energy_meV": 22, "huang_rhys_factor": 40.1, "classical_barrier_to_nonradiative_capture_eV": 0.09, "emission_peak_if_radiative_eV": 0.57, "emission_width_at_300_K_eV": 0.52}}, "structure": {"cell": {"a": 18.169, "b": 10.608, "c": 6.531, "beta": 95.74}, "sites": [["Zn", "8j", 0.1255, 0.1738, 0.1751], ["P", "4i", 0.0241, 0, 0.8495], ["P", "4i", 0.2805, 0, 0.1228], ["P", "4i", 0.3751, 0, 0.7923], ["S", "4i", 0.0733, 0, 0.3441], ["S", "4i", 0.2583, 0, 0.7954], ["S", "4i", 0.3966, 0, 0.119], ["S", "8j", 0.0804, 0.1621, 0.829], ["S", "8j", 0.0842, 0.3498, 0.3419], ["S", "8j", 0.2474, 0.3383, 0.7469]], "relaxed_in": "r²SCAN+rVV10", "starting_structure": "a measured one from the Crystallography Open Database"}, "ground_state": {"method": "r²SCAN+rVV10", "program": "our DFT code", "energy_above_hull_meV_per_atom": 0, "magnetic_order": "none"}, "notes_on_the_results": {"notes": ["Charges from +1 to −1 were calculated, in a supercell of 56 atoms whose images lie 10.6 Å apart. There, at one mean-value k-point, away from Γ, VASP relaxed 14 defect structures with PBEsol, and then, with r²SCAN+rVV10, the best at each charge that the defect held. A relaxation stops, often at its first step in the second functional, once it is predicted to gain under 4 meV more in the first or 8 meV in the second, and that gain is counted. One that runs out of steps may have up to 50 meV left. The size correction (after Kumagai and Oba) uses a static permittivity of 4.8 to 7.5 by axis. Of three sites it is on the one that is lowest at a charge of +1, by 0.37 and 0.61 eV in PBEsol. Its other charges were started only there, and on another site its levels may differ. Of the six sites that S has, only three were calculated.", "Aligned by the mean electrostatic potential, HSE06's valence-band top lies 0.43 eV below r²SCAN+rVV10's, and its conduction-band bottom 0.37 eV above r²SCAN+rVV10's, whose gap is 1.97 eV with the supercell's settings. Unless it is said below, a deep level stays put while those edges move, so its depth changes by that edge's shift.", "At a charge of +1, it has 1 P at 2.26 Å and 1 Zn at 2.59 Å, where S had 1 P at 2.00 Å and 1 Zn at 2.32 Å. At a charge of 0, with one unpaired electron and 77% of the atoms' spin on one P, one Br and one S, it has 1 Zn at 2.43 Å and 1 P at 2.62 Å, where S had 1 P at 2.00 Å and 1 Zn at 2.32 Å, and lies 0.5 Å off the site. At a charge of −1, it has 1 Zn at 2.35 Å, where S had 1 P at 2.00 Å and 1 Zn at 2.32 Å (of which 1 P is now 3.01 Å away), and lies 1.0 Å off the site.", "At a charge of 0 the defect can capture a hole from the valence-band top, which frees 1.45 eV. The atoms then move, by 6.9 amu^½ Å in mass-weighted distance, and give 0.88 eV to phonons, so the emission peaks at 0.57 eV. Of that relaxation, 0.05 eV is the correction for the cell's size, mostly for the ions' polarisation beyond it. The motion and its forces are only those within the cell. By the forces that set off that motion, the phonons' mean energy is 22 meV, and so the Huang–Rhys factor is 40. That makes the band 0.33 eV wide at half its height in the cold, and 0.52 eV at 300 K. The two states' parabolas cross 0.09 eV up, which is the classical barrier to capture without light. Any error in HSE06's gap passes into these energies. Stiff modes rule the phonons' mean energy, so the Huang–Rhys factor is a lower bound. In our tests in GaN, this method's emission peaks were 0.15 to 0.9 eV too low.", "Only the nearest neighbours are listed, so longer bonds may be left out. HSE06 often makes so wide a gap too narrow, by a few tenths of an eV or, in the widest, by over 2 eV, so levels may lie further from one edge or both than is given, and one just inside the true gap may be missed. The edges' error also passes into the formation energies of charged states, and of those with a shallow or localised carrier."]}, "run_times": {"this_property": ["Our DFT code, r²SCAN single point (28 atoms, 24 k-points): 19 s on 4 vCPUs (AMD EPYC).", "Our DFT code, r²SCAN single point (28 atoms, 64 k-points): 10 s on 16 vCPUs (AMD EPYC).", "Our DFT code, r²SCAN single point with band energies, 4 runs (28 atoms): from 8 s (24 k-points, bands at 11 k-points) to 14 s (24 k-points, bands at 47 k-points) on 16 vCPUs (AMD EPYC), summing to 44 s.", "Our DFT code, HSE06 single point with band energies (28 atoms, 30 k-points, bands at 2 k-points): 5.5 min on 32 vCPUs (AMD EPYC).", "Our DFT code, r²SCAN DFPT Γ-point phonons, permittivity and Born charges with their ground state (28 atoms, 30 k-points, further k-points of its own for the field's response): 2.6 min on 16 vCPUs (AMD EPYC).", "pydefect, finite-size charge corrections, 15 runs: 2 to 4 s each on 4 vCPUs (Intel Xeon), summing to 42 s.", "Its runs, timed or not, include those on the perfect crystal, and any on an element, but not those behind its hull of competing phases."]}}